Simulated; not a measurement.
{"formula": "CaAlB3O7", "space_group": "Cmme", "property": "Seebeck coefficient against doping and temperature", "of": {"carriers": "electrons"}, "method": {"name": "Boltzmann equation at a constant relaxation time, on HSE06's bands with spin–orbit coupling, as our own script fitted them to its levels and r²SCAN's", "program": "The DFT code and BoltzTraP2 26.3.1"}, "notes": ["BoltzTraP2 interpolated the bands from 254 k-points that symmetry leaves distinct, and misses further points near the edges by about 2 meV.", "Each mass is that of one parabolic band with as many electrons and the same conductivity or Seebeck coefficient.", "The values without an axis are for grains of all orientations side by side.", "While one sign of carrier conducts, the coefficient depends on how the relaxation time changes with energy, and not on its length. The second set of values has scattering in proportion to the density of states, which in doped crystals missed measurements by more, nearly always falling short, and sometimes had the wrong sign.", "The highest power factor is sought among the dopings of 10¹⁷ to 10²¹ per cm³ that give the coefficient the carriers' own sign, and leave the Fermi level within 0.5 eV of the gap.", "Doping only moves the Fermi level in the static crystal's bands, which is crude at 10²¹ per cm³. Phonon drag and polarons are left out, and whether the crystal can be so doped or so heated isn't calculated.", "The remaining notes are on the crystal's structure and ground state.", "The gap in r²SCAN is typically 20 to 30% too narrow, by our tests."], "caution": "Some of these results are doubtful; see the notes after them.", "structure": {"cell": {"a": 7.958, "b": 11.718, "c": 4.368}, "sites": [["Ca", "4e", 0.25, 0.25, 0], ["Al", "4c", 0, 0, 0], ["B", "4b", 0.25, 0, 0.5], ["B", "8m", 0, 0.1367, 0.4578], ["O", "4g", 0, 0.25, 0.329], ["O", "8m", 0, 0.1313, 0.7762], ["O", "16o", 0.1465, 0.073, 0.3]], "relaxed_in": "r²SCAN", "starting_structure": "a measured one from the Crystallography Open Database"}, "values": {"net_doping_per_cm3": [1e+18, 1e+19, 1e+20, 1e+21], "seebeck_coefficient_microvolt_per_K": {"300 K": [-467, -273, -108, -33], "600 K": [-563, -366, -182, -63], "900 K": [-623, -426, -236, -94]}, "seebeck_coefficient_with_scattering_by_density_of_states_microvolt_per_K": {"300 K": [-411, -220, -69, 2], "600 K": [-503, -306, -126, -9], "900 K": [-555, -358, -168, -26]}, "seebeck_coefficient_by_axis_microvolt_per_K": {"a": {"300 K": [-466, -272, -107, -30], "600 K": [-560, -364, -179, -50], "900 K": [-615, -417, -226, -66]}, "b": {"300 K": [-461, -267, -100, 2], "600 K": [-546, -349, -161, -8], "900 K": [-591, -393, -199, -26]}, "c": {"300 K": [-471, -277, -113, -43], "600 K": [-574, -377, -194, -83], "900 K": [-643, -446, -257, -120]}}, "conductivity_over_relaxation_time_1e18_per_ohm_m_s": {"300 K": [0.034, 0.33, 3.2, 23], "600 K": [0.031, 0.31, 3.0, 22], "900 K": [0.028, 0.28, 2.7, 21]}, "conductivity_over_relaxation_time_by_axis_1e18_per_ohm_m_s": {"a": {"300 K": [0.034, 0.33, 3.1, 21], "600 K": [0.031, 0.3, 2.9, 20], "900 K": [0.027, 0.27, 2.6, 18]}, "b": {"300 K": [0.025, 0.25, 2.2, 9.1], "600 K": [0.021, 0.21, 1.9, 8.2], "900 K": [0.017, 0.17, 1.6, 7.3]}, "c": {"300 K": [0.042, 0.42, 4.1, 38], "600 K": [0.041, 0.41, 4.0, 37], "900 K": [0.04, 0.4, 3.9, 37]}}, "fermi_level_above_the_conduction_band_bottom_eV": {"300 K": [-0.08, -0.01, 0.08, 0.34], "600 K": [-0.21, -0.09, 0.06, 0.33], "900 K": [-0.37, -0.19, 0.01, 0.31]}, "conductivity_mass_in_electron_masses": {"300 K": [0.84, 0.84, 0.89, 1.2], "600 K": [0.91, 0.91, 0.95, 1.3], "900 K": [1.0, 1.0, 1.0, 1.4]}, "seebeck_mass_in_electron_masses": {"300 K": [0.81, 0.82, 0.85, 1.1], "600 K": [0.86, 0.86, 0.88, 1.1], "900 K": [0.91, 0.91, 0.93, 1.1]}, "highest_power_factor_over_relaxation_time_1e10_W_per_m_K2_s": {"300 K": 3.7, "600 K": 10, "900 K": 19}, "doping_at_that_power_factor_per_cm3": {"300 K": 7e+19, "600 K": 2e+20, "900 K": 5e+20}, "seebeck_coefficient_at_that_power_factor_microvolt_per_K": {"300 K": -131, "600 K": -131, "900 K": -131}, "gap_of_these_bands_eV": 7.25}, "ground_state": {"method": "r²SCAN", "program": "dft", "energy_above_hull_meV_per_atom": 0, "magnetic_order": "none"}, "notes_on_the_results": {"notes": ["The bands are r²SCAN's, corrected by a fit to HSE06's own levels at 42 k-points. Near the edges the fit misses a point that is left out of it by about 3 meV, on average.", "The bands have a gap of 7.25 eV, against a gap of 5.93 eV in r²SCAN with spin–orbit coupling.", "Within 0.3 eV of their bottom, the conduction bands have minima at Γ (one valley)."], "on_the_method": {"known_error": "In our only tests with gaps over 1 eV in r²SCAN, on three oxides and TiCoSb, whose gaps reach 2.2 eV, it fell short of all 14 measured coefficients, typically by a third."}}, "run_times": {"this_property": ["r²SCAN+SOC single point with band energies, 7 runs (24 atoms, 54 k-points): from 13 s (bands at 12 k-points) to 2.8 min (bands at 94 k-points) on 16 vCPUs (AMD EPYC), summing to 4.8 min.", "Gaussian-process model of a hybrid's correction to the bands, 3 runs: 2 s each on 4 vCPUs (Intel Xeon), summing to 6 s.", "HSE06+SOC single point with band energies, 3 runs (24 atoms, 36 k-points, light settings): from 2.4 min (bands at 9 k-points) to 2.5 min (bands at 12 k-points) on 16 vCPUs (AMD EPYC), summing to 7.4 min.", "BoltzTraP2, band interpolation and Boltzmann transport (24 atoms, 13 bands, 254 irreducible k-points): 5 s on 4 vCPUs (Intel Xeon).", "BoltzTraP2, band interpolation and search for valleys (24 atoms, 13 bands, 254 irreducible k-points): 2 s on 4 vCPUs (Intel Xeon).", "Together these used 3.2 vCPU-hours."]}}